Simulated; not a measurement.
{"formula": "SiO2", "space_group": "Cc", "property": "surface energy and band edges", "of": {"face": "(0 0 1)", "terminations": ["half a plane of O, with Si at 1.55 Å, O at 1.73 Å and O at 2.04 Å beneath it as cut", "half a plane of O, with Si at 1.55 Å, O at 1.70 Å and O at 2.09 Å beneath it as cut"]}, "method": {"name": "r²SCAN on a slab, with HSE06 for the band edges that are marked so", "program": "dft", "known_error": "In our tests on ten faces, ionisation energies were on average 0.4 eV off in HSE06 and 0.8 in r²SCAN, and up to 1.1 and 1.7 too low (MgO), and seven faces' affinities 0.3 and 0.4 eV off on average, and up to 0.9 and 1.2; the surface energy is untested."}, "notes": ["The cut parts groups that share a corner in the crystal, and leaves the bridging O on only one of them. Such a face may bond again in a way that wasn't found, and lie much lower.", "The band edges are the crystal's own, and leave out the face's states in the gap, which either side may hold.", "The cut leaves half of one plane on each side, and a face that ends in a whole plane can have very different values.", "The cut breaks 4.6 Si–O (1.60 Å) bonds per nm², for the two new faces together.", "The slab's two sides differ, so its energy and stress are their means, and any pair of numbers is in the order of the terminations.", "The slab is bare and stoichiometric. A learned potential (PET-OMat) chose its cut and starting positions, from which r²SCAN relaxed it, with its middle held. A reconstruction may have been missed.", "The remaining notes are on the crystal's structure and ground state.", "The gap in r²SCAN is typically 20 to 30% too narrow, by our tests."], "caution": "Some of these results are doubtful; see the notes after them.", "values": {"mean_surface_energy_J_per_m2": 1.39, "ionisation_energy_eV": [10.53, 8.78], "electron_affinity_eV": [4.19, 2.43], "ionisation_energy_hse06_eV": [11.45, 9.66], "electron_affinity_hse06_eV": [3.96, 2.16], "filled_surface_states_above_valence_top_eV": 3.54, "empty_surface_states_below_conduction_bottom_eV": 0.93, "mean_tensile_surface_stress_averaged_over_directions_N_per_m": 1.0, "outer_atoms_move_out_from_slab_middle_A": [{"O": -0.38}, {"O": -0.41}]}, "measured": ["Measured on SiO2 (amorphous): electron affinity 0.9 eV (300 K, approximate).", "Measured on SiO2 (amorphous): electron affinity 0.9 eV (298 K).", "Measured on SiO2 (phase not stated): electron affinity 0.9 eV.", "Measured on SiO2 (amorphous): ionisation energy 9.4 eV.", "Measured on SiO2 (phase not stated): mean surface energy 0.2577 J/m² (powder, filler surface in air, sum of dispersion and polar components, gravimetric wetting measurement).", "Measured on SiO2 (amorphous): mean surface energy 0.27 J/m² (surface enthalpy).", "Measured on SiO2 (amorphous): mean surface energy 0.26 J/m² (siloxane (Si-O-Si) surface)."], "structure": {"cell": {"a": 5.053, "b": 8.613, "c": 8.282, "beta": 91.94}, "sites": [["Si", "4a", 0, 0.1262, 0], ["Si", "4a", 0.0026, 0.2096, 0.6257], ["O", "4a", 0.2995, 0.1562, 0.0661], ["O", "4a", 0.301, 0.2705, 0.6041], ["O", "4a", 0.4402, 0.4433, 0.0183], ["O", "4a", 0.4624, 0.328, 0.313]], "relaxed_in": "r²SCAN", "starting_structure": "a calculated one from the Materials Project", "slab": {"atoms": 72, "thickness_A": 24.8, "surface_cell": {"a": 5.05, "b": 8.61, "gamma": 90.0}}}, "ground_state": {"method": "r²SCAN", "program": "dft", "energy_above_hull_meV_per_atom": 8, "magnetic_order": "none"}, "notes_on_the_results": {"notes": ["Relaxing forms new Si–O bonds of 1.63 Å in place of severed ones.", "It moves O atoms by up to 2.1 Å, so the values are of a face that has rearranged, and may no longer end as it was cut.", "The slab has a gap of at most 1.9 eV, because its faces have states of their own or charge passes between them. Moments or a larger reconstruction could widen the gap and lower the energy.", "The face's states suggest that broken Si–O bonds are left dangling, and a face that rebonds can have a far lower energy and other band edges.", "The gap is wider than any in our tests, so the band edges may be off by more than in those.", "The surface stress isn't converged with thickness: a thinner slab gives 1.3 N/m.", "The remaining notes are on the crystal's structure and ground state.", "The crystal lies 8 meV per atom above another structure of this formula, a measured one (COD 9005017) in space group P3_221."]}, "run_times": {"this_property": ["The learned potential PET-OMat, first guess at the structure, which DFT may not use (12 atoms): 10 s on 4 vCPUs (AMD EPYC).", "The learned potential PET-OMat, screening and relaxations of candidate slabs, 3 runs (at most 128 atoms): from 1.9 min (1 face) to 12 min (12 faces) on 16 vCPUs (AMD EPYC), summing to 18 min.", "r²SCAN relaxation in a fixed cell, 8 runs (8 k-points, cell with vacuum): from 14 s (36 atoms, 6 steps) to 90 s (48 atoms, 22 steps) on 16 vCPUs (AMD EPYC), summing to 6.5 min.", "r²SCAN single point, 17 runs: from 14 s (36 atoms, 12 k-points, cell with vacuum) to 4.4 min (72 atoms, 77 k-points, cell with vacuum) on 16 vCPUs (AMD EPYC), summing to 17 min.", "r²SCAN single point, 6 runs: from 14 s (12 atoms, 90 k-points) to 28 s (36 atoms, 6 k-points, cell with vacuum) on 4 vCPUs (AMD EPYC), summing to 2.1 min.", "r²SCAN single point with band energies, 4 runs (bands at 29 k-points, cell with vacuum): from 55 s (60 atoms, 15 k-points) to 1.7 min (72 atoms, 12 k-points) on 16 vCPUs (AMD EPYC), summing to 4.8 min.", "r²SCAN single point with band energies, 2 runs (12 atoms, bands at 1 k-point): 6 s (30 k-points) and 7 s (45 k-points) on 4 vCPUs (AMD EPYC).", "HSE06 single point with band energies (12 atoms, 30 k-points, bands at 1 k-point): 12 s on 16 vCPUs (AMD EPYC).", "HSE06 single point, 4 runs (6 k-points, cell with vacuum): from 3.7 min (36 atoms) to 8.6 min (48 atoms) on 16 vCPUs (AMD EPYC), summing to 23 min.", "Together these used 19 vCPU-hours.", "These runs were for 4 cuts of its faces together."]}}